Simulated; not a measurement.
{"formula": "La3CoSb", "space_group": "Pm-3m", "property": "relaxed structure and formation energy", "method": {"name": "r²SCAN+rVV10", "program": "dft"}, "notes": ["A learned potential took the relaxation's first steps, and DFT finished it. No distortion of lower symmetry was looked for, except any that an order of spins or orbitals brings, so the crystal may be unstable against one.", "The values with spin–orbit coupling rest on a further run, with no atom moved and the spins started along c. All the others leave it out.", "The hull is built from a list of measured and predicted phases of these elements, in the same method. Most of those were relaxed by a learned potential and then loosely by DFT, which in a few left the potential's cell as it was.", "In our tests the cohesive energies of 22 transition metals missed by 0.4 eV per atom on average, and a compound carries its elements' errors in proportion.", "The states at the Fermi level are averaged over about 0.1 eV.", "r²SCAN puts the magnetic metals Cr, Fe and Co too low in energy beside many of their compounds, so one that has been made can seem unstable, most of all where that element is among its competing phases. In our tests, the formation energies of CoSb, Co₂P, Zr₂Co, HfCo₂, FeGe, FeSi and Cr₃Si lay about 0.1 to 0.2 eV per atom above measured ones, but those of Pt's alloys with Cr or Fe (CrPt₃, FePt, FePt₃ and Fe₃Pt) lay about as far below."], "caution": "Some of these results are doubtful; see the notes after them.", "structure": {"cell": {"a": 5.24}, "sites": [["La", "3c", 0, 0.5, 0.5], ["Co", "1b", 0.5, 0.5, 0.5], ["Sb", "1a", 0, 0, 0]], "relaxed_in": "r²SCAN+rVV10", "before_relaxation": {"source": "a calculated one from the Alexandria database", "space_group": "Pm-3m", "cell": {"a": 5.291}, "sites": [["La", "3c", 0, 0.5, 0.5], ["Co", "1b", 0.5, 0.5, 0.5], ["Sb", "1a", 0, 0, 0]]}}, "values": {"formation_energy_eV_per_atom": -0.575, "energy_above_hull_meV_per_atom": 106, "cohesive_energy_eV_per_atom": 4.67, "band_gap_eV": 0.0, "states_at_fermi_level_per_eV_per_atom": 0.64, "unenhanced_sommerfeld_coefficient_mJ_per_K2_per_mol_of_atoms": 1.52, "density_g_per_cm3": 6.9, "volume_Å3_per_atom": 28.78, "magnetic_order": "antiferromagnetic", "kind_of_order_is_decided_in_this_method": true, "net_moment_μB_per_formula_unit": 0.0, "formation_energy_with_spin_orbit_eV_per_atom": -0.574, "band_gap_with_spin_orbit_eV": 0.0, "states_at_fermi_level_with_spin_orbit_per_eV_per_atom": 0.64, "dimensions_of_bonding": 3, "is_polar": false, "nearest_neighbours_Å": {"La–Co": 2.62, "La–Sb": 3.71}, "neighbours": {"La": "2 Co at 2.62 Å (180° apart), 8 La at 3.71 Å and 4 Sb at 3.71 Å", "Co": "6 La at 2.62 Å [octahedron]", "Sb": "12 La at 3.71 Å [cuboctahedron]"}, "lowest_mixture_of_other_formulas": [{"formula": "La5CoSb2", "space_group": "Pbam", "share_of_atoms": 0.8, "formation_energy_eV_per_atom": -0.838, "structure_is_by_analogy": true}, {"formula": "LaCo", "space_group": "P6_3/mmc", "share_of_atoms": 0.2, "formation_energy_eV_per_atom": -0.054, "structure_is_from": "our own calculations"}], "energy_above_that_mixture_meV_per_atom": 106}, "notes_on_the_results": {"notes": ["The formation energy is relative to double hcp La, ferromagnetic fcc Co (lower in r²SCAN+rVV10 than its usual form) and rhombohedral Sb.", "Another structure of this formula, one from Alexandria in space group Pnma, lies 95 meV per atom below the crystal. That structure has a formation energy of −0.670 eV per atom and 29.2 Å³ per atom, and is listed with 20 atoms in its primitive cell. On its own mesh of k-points, that structure's gap is zero in r²SCAN+rVV10 (a full calculation may find another magnetic order, and a gap that differs by about 1 eV).", "DFT often gives a metal weak moments that the real one lacks, so this one's may not be real."], "on_the_method": {"known_error": "On compounds with a large volume per atom in our tests, it missed measured formation enthalpies by 0.06 eV per atom and volumes by 1.7% on average. Its competing phases and elements may have used any of our builds. Put on one zero, their energies agreed within 0.13 meV per atom in nine of ten, but about one magnetic run in fifty ended in another state."}}, "run_times": {"relaxation_and_ground_state": ["The learned potential PET-OMat, first guess at the structure, which DFT may not use (5 atoms): 8 s on 4 vCPUs (AMD EPYC).", "r²SCAN+rVV10 single point, 8 runs (5 atoms): from 8 s (500 k-points, light settings) to 39 s (500 k-points, spin-polarised, light settings) on 4 vCPUs (Intel Xeon), summing to 2.1 min.", "r²SCAN+rVV10 single point, 4 runs (10 atoms, spin-polarised): from 7 s (250 k-points, light settings) to 20 s (6×6×6 k-mesh, light settings) on 16 vCPUs (Intel Xeon), summing to 59 s.", "r²SCAN+rVV10 relaxation (5 atoms, 256 k-points, 4 steps): 21 s on 4 vCPUs (Intel Xeon).", "r²SCAN+rVV10 single point with band energies (10 atoms, 7×7×7 k-mesh, bands at 47 k-points, spin-polarised): 28 s on 16 vCPUs (Intel Xeon).", "r²SCAN+rVV10 single point with density of states, 2 runs (10 atoms, 4×4×4 k-mesh, 8×8×8 k-mesh for the density of states, spin-polarised): 12 to 22 s each on 16 vCPUs (Intel Xeon).", "r²SCAN+rVV10+SOC single point with density of states (10 atoms, 4×4×4 k-mesh, 8×8×8 k-mesh for the density of states): 86 s on 16 vCPUs (Intel Xeon).", "Together these used 66 vCPU-minutes."]}}